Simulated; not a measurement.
{"series": "Core levels after adsorption of SiH3(NSi2H6) on hydroxylated crystalline oxides", "what_changes": "the oxide", "about": "These values are gathered from the members' own records, and the series may have further members that aren't given here. A pair of members is compared in the methods that have both. The methods disagree on it if two put it in opposite orders, each by more than any stated margin, and it's otherwise too close to tell if one is within that margin. Signs are counted likewise. A percentage is null where the mean size is within the margin. Agreement between methods doesn't show that they're right.", "quantities": [{"quantity": "Si 2p3/2 binding energy from the clean face's vacuum level, in eV", "methods_and_checks": ["Plane-wave PAW DFT in VASP 6.6.1, as the difference of total energies with and without a core hole, corrected on a surface for the hole's periodic images. Each functional takes the same structure, which r²SCAN+rVV10 in our DFT code relaxed, mostly from a learned potential's proposal. Each element's binding energies are tied to one measured line, so the functionals' agreement on their size shows little, and it's their changes between members that test them. The runs have a frozen core, and on our test molecules r²SCAN's 2p shifts of Al, Si, P and S were on average 6 to 7% larger than all-electron PySCF's, by up to 0.6 eV, and some metals' were off by as large a share or more. A small shift whose initial- and final-state parts nearly cancel can be off by a larger one. A member with unlike atoms of an element gives the sort that its note names. Unless the quantity names an element, that atom can be of another element from one member to the next, as the one that binds comes first. Outside metals each face has its own zero, its vacuum level, so a change of binding energy between faces includes that of their potentials, and spectra wouldn't show it as it stands. Members can differ in their site and coverage, and their own records have the known errors."], "members": [{"member": "hydroxylated anatase TiO₂(001), with 4.7 terminal OH per nm²", "note": "2p3/2 of Si in SiH3(NSi2H6), bonded to 3 H and N, and to O of the surface; its sort is unchecked against measurements", "r²SCAN": 106.61, "HSE06": 106.74, "PBEsol": 106.42}, {"member": "hydroxylated wurtzite ZnO(0001), with 5.6 bridging OH per nm²", "note": "2p3/2 of Si in SiH3(NSi2H6), bonded to 3 H and N, and to O of the surface; its own record has a doubt; its sort is unchecked against measurements", "r²SCAN": 104.37, "HSE06": 104.41, "PBEsol": 104.28}, {"member": "hydroxylated monoclinic ZrO₂(-111), with 4.5 bridging OH per nm²", "note": "2p3/2 of Si in SiH3(NSi2H6), bonded to 3 H and N, and to 2 O of the surface; its sort is unchecked against measurements", "r²SCAN": 105.55, "HSE06": 105.62, "PBEsol": 105.44}, {"member": "hydroxylated monoclinic HfO₂(-111), with 2.3 terminal OH and 2.3 bridging OH per nm²", "note": "2p3/2 of Si in SiH3(NSi2H6), bonded to 3 H and N, and to 2 O of the surface; its sort is unchecked against measurements", "r²SCAN": 105.91, "HSE06": 105.98, "PBEsol": 105.77}], "agreement": {"margin": 0.1, "all methods": {"on_each_member's_sign": {"agree": 4, "disagree": 0}, "on_each_pair's_order": {"agree": 6, "disagree": 0}}, "HSE06 against r²SCAN": {"on_each_member's_sign": {"agree": 4, "disagree": 0}, "on_each_pair's_order": {"agree": 6, "disagree": 0}, "mean_difference": 0.0775, "mean_absolute_difference_as_percent_of_the_mean_size": 0.1, "mean_absolute_difference_in_changes_between_members_as_percent_of_their_mean_size": 3.8}, "PBEsol against r²SCAN": {"on_each_member's_sign": {"agree": 4, "disagree": 0}, "on_each_pair's_order": {"agree": 6, "disagree": 0}, "mean_difference": -0.133, "mean_absolute_difference_as_percent_of_the_mean_size": 0.1, "mean_absolute_difference_in_changes_between_members_as_percent_of_their_mean_size": 4.7}}}, {"quantity": "shift from free SiH3(NSi2H6)'s Si bonded to 3 H and N, in eV", "methods_and_checks": ["Plane-wave PAW DFT in VASP 6.6.1, as the difference of total energies with and without a core hole, corrected on a surface for the hole's periodic images. Each functional takes the same structure, which r²SCAN+rVV10 in our DFT code relaxed, mostly from a learned potential's proposal. Each element's binding energies are tied to one measured line, so the functionals' agreement on their size shows little, and it's their changes between members that test them. The runs have a frozen core, and on our test molecules r²SCAN's 2p shifts of Al, Si, P and S were on average 6 to 7% larger than all-electron PySCF's, by up to 0.6 eV, and some metals' were off by as large a share or more. A small shift whose initial- and final-state parts nearly cancel can be off by a larger one. A member with unlike atoms of an element gives the sort that its note names. Unless the quantity names an element, that atom can be of another element from one member to the next, as the one that binds comes first. Outside metals each face has its own zero, its vacuum level, so a change of binding energy between faces includes that of their potentials, and spectra wouldn't show it as it stands. Members can differ in their site and coverage, and their own records have the known errors."], "members": [{"member": "hydroxylated anatase TiO₂(001), with 4.7 terminal OH per nm²", "note": "2p3/2 of Si in SiH3(NSi2H6), bonded to 3 H and N, and to O of the surface; counted from free SiH3(NSi2H6)'s Si bonded to 3 H and N; its sort is unchecked against measurements", "r²SCAN": -0.55, "HSE06": -0.42, "PBEsol": -0.68}, {"member": "hydroxylated wurtzite ZnO(0001), with 5.6 bridging OH per nm²", "note": "2p3/2 of Si in SiH3(NSi2H6), bonded to 3 H and N, and to O of the surface; counted from free SiH3(NSi2H6)'s Si bonded to 3 H and N; its own record has a doubt; its sort is unchecked against measurements", "r²SCAN": -2.79, "HSE06": -2.74, "PBEsol": -2.83}, {"member": "hydroxylated monoclinic ZrO₂(-111), with 4.5 bridging OH per nm²", "note": "2p3/2 of Si in SiH3(NSi2H6), bonded to 3 H and N, and to 2 O of the surface; counted from free SiH3(NSi2H6)'s Si bonded to 3 H and N; its sort is unchecked against measurements", "r²SCAN": -1.6, "HSE06": -1.53, "PBEsol": -1.66}, {"member": "hydroxylated monoclinic HfO₂(-111), with 2.3 terminal OH and 2.3 bridging OH per nm²", "note": "2p3/2 of Si in SiH3(NSi2H6), bonded to 3 H and N, and to 2 O of the surface; counted from free SiH3(NSi2H6)'s Si bonded to 3 H and N; its sort is unchecked against measurements", "r²SCAN": -1.25, "HSE06": -1.17, "PBEsol": -1.34}], "agreement": {"margin": 0.1, "all methods": {"on_each_member's_sign": {"agree": 4, "disagree": 0}, "on_each_pair's_order": {"agree": 6, "disagree": 0}}, "HSE06 against r²SCAN": {"on_each_member's_sign": {"agree": 4, "disagree": 0}, "on_each_pair's_order": {"agree": 6, "disagree": 0}, "mean_difference": 0.0825, "mean_absolute_difference_as_percent_of_the_mean_size": 5.3, "mean_absolute_difference_in_changes_between_members_as_percent_of_their_mean_size": 3.5}, "PBEsol against r²SCAN": {"on_each_member's_sign": {"agree": 4, "disagree": 0}, "on_each_pair's_order": {"agree": 6, "disagree": 0}, "mean_difference": -0.08, "mean_absolute_difference_as_percent_of_the_mean_size": 5.2, "mean_absolute_difference_in_changes_between_members_as_percent_of_their_mean_size": 4.2}}}, {"quantity": "N 1s binding energy from the clean face's vacuum level, in eV", "methods_and_checks": ["Plane-wave PAW DFT in VASP 6.6.1, as the difference of total energies with and without a core hole, corrected on a surface for the hole's periodic images. Each functional takes the same structure, which r²SCAN+rVV10 in our DFT code relaxed, mostly from a learned potential's proposal. Each element's binding energies are tied to one measured line, so the functionals' agreement on their size shows little, and it's their changes between members that test them. The runs have a frozen core, and on our test molecules r²SCAN's 2p shifts of Al, Si, P and S were on average 6 to 7% larger than all-electron PySCF's, by up to 0.6 eV, and some metals' were off by as large a share or more. A small shift whose initial- and final-state parts nearly cancel can be off by a larger one. A member with unlike atoms of an element gives the sort that its note names. Unless the quantity names an element, that atom can be of another element from one member to the next, as the one that binds comes first. Outside metals each face has its own zero, its vacuum level, so a change of binding energy between faces includes that of their potentials, and spectra wouldn't show it as it stands. Members can differ in their site and coverage, and their own records have the known errors."], "members": [{"member": "hydroxylated anatase TiO₂(001), with 4.7 terminal OH per nm²", "note": "1s of N in SiH3(NSi2H6), bonded to 3 Si, and to Ti of the surface; its sort is unchecked against measurements", "r²SCAN": 403.11, "HSE06": 403.24, "PBEsol": 403.19}, {"member": "hydroxylated wurtzite ZnO(0001), with 5.6 bridging OH per nm²", "note": "1s of N in SiH3(NSi2H6), bonded to 3 Si, and to Zn of the surface; its own record has a doubt; its sort is unchecked against measurements", "r²SCAN": 401.09, "HSE06": 401.12, "PBEsol": 401.26}, {"member": "hydroxylated monoclinic ZrO₂(-111), with 4.5 bridging OH per nm²", "note": "1s of N in SiH3(NSi2H6), bonded to 3 Si, and to Zr of the surface; its sort is unchecked against measurements", "r²SCAN": 402.05, "HSE06": 402.12, "PBEsol": 402.22}, {"member": "hydroxylated monoclinic HfO₂(-111), with 2.3 terminal OH and 2.3 bridging OH per nm²", "note": "1s of N in SiH3(NSi2H6), bonded to 3 Si, and to Hf of the surface; its sort is unchecked against measurements", "r²SCAN": 402.34, "HSE06": 402.41, "PBEsol": 402.48}], "agreement": {"margin": 0.1, "all methods": {"on_each_member's_sign": {"agree": 4, "disagree": 0}, "on_each_pair's_order": {"agree": 6, "disagree": 0}}, "HSE06 against r²SCAN": {"on_each_member's_sign": {"agree": 4, "disagree": 0}, "on_each_pair's_order": {"agree": 6, "disagree": 0}, "mean_difference": 0.075, "mean_absolute_difference_as_percent_of_the_mean_size": 0.0, "mean_absolute_difference_in_changes_between_members_as_percent_of_their_mean_size": 4.7}, "PBEsol against r²SCAN": {"on_each_member's_sign": {"agree": 4, "disagree": 0}, "on_each_pair's_order": {"agree": 6, "disagree": 0}, "mean_difference": 0.14, "mean_absolute_difference_as_percent_of_the_mean_size": 0.0, "mean_absolute_difference_in_changes_between_members_as_percent_of_their_mean_size": 4.7}}}, {"quantity": "shift from free SiH3(NSi2H6)'s N bonded to 3 Si, in eV", "methods_and_checks": ["Plane-wave PAW DFT in VASP 6.6.1, as the difference of total energies with and without a core hole, corrected on a surface for the hole's periodic images. Each functional takes the same structure, which r²SCAN+rVV10 in our DFT code relaxed, mostly from a learned potential's proposal. Each element's binding energies are tied to one measured line, so the functionals' agreement on their size shows little, and it's their changes between members that test them. The runs have a frozen core, and on our test molecules r²SCAN's 2p shifts of Al, Si, P and S were on average 6 to 7% larger than all-electron PySCF's, by up to 0.6 eV, and some metals' were off by as large a share or more. A small shift whose initial- and final-state parts nearly cancel can be off by a larger one. A member with unlike atoms of an element gives the sort that its note names. Unless the quantity names an element, that atom can be of another element from one member to the next, as the one that binds comes first. Outside metals each face has its own zero, its vacuum level, so a change of binding energy between faces includes that of their potentials, and spectra wouldn't show it as it stands. Members can differ in their site and coverage, and their own records have the known errors."], "members": [{"member": "hydroxylated anatase TiO₂(001), with 4.7 terminal OH per nm²", "note": "1s of N in SiH3(NSi2H6), bonded to 3 Si, and to Ti of the surface; counted from free SiH3(NSi2H6)'s N bonded to 3 Si; its sort is unchecked against measurements", "r²SCAN": -0.76, "HSE06": -0.63, "PBEsol": -0.82}, {"member": "hydroxylated wurtzite ZnO(0001), with 5.6 bridging OH per nm²", "note": "1s of N in SiH3(NSi2H6), bonded to 3 Si, and to Zn of the surface; counted from free SiH3(NSi2H6)'s N bonded to 3 Si; its own record has a doubt; its sort is unchecked against measurements", "r²SCAN": -2.78, "HSE06": -2.75, "PBEsol": -2.75}, {"member": "hydroxylated monoclinic ZrO₂(-111), with 4.5 bridging OH per nm²", "note": "1s of N in SiH3(NSi2H6), bonded to 3 Si, and to Zr of the surface; counted from free SiH3(NSi2H6)'s N bonded to 3 Si; its sort is unchecked against measurements", "r²SCAN": -1.82, "HSE06": -1.76, "PBEsol": -1.79}, {"member": "hydroxylated monoclinic HfO₂(-111), with 2.3 terminal OH and 2.3 bridging OH per nm²", "note": "1s of N in SiH3(NSi2H6), bonded to 3 Si, and to Hf of the surface; counted from free SiH3(NSi2H6)'s N bonded to 3 Si; its sort is unchecked against measurements", "r²SCAN": -1.53, "HSE06": -1.47, "PBEsol": -1.53}], "agreement": {"margin": 0.1, "all methods": {"on_each_member's_sign": {"agree": 4, "disagree": 0}, "on_each_pair's_order": {"agree": 6, "disagree": 0}}, "HSE06 against r²SCAN": {"on_each_member's_sign": {"agree": 4, "disagree": 0}, "on_each_pair's_order": {"agree": 6, "disagree": 0}, "mean_difference": 0.07, "mean_absolute_difference_as_percent_of_the_mean_size": 4.1, "mean_absolute_difference_in_changes_between_members_as_percent_of_their_mean_size": 4.7}, "PBEsol against r²SCAN": {"on_each_member's_sign": {"agree": 4, "disagree": 0}, "on_each_pair's_order": {"agree": 6, "disagree": 0}, "mean_difference": 0.0, "mean_absolute_difference_as_percent_of_the_mean_size": 1.7, "mean_absolute_difference_in_changes_between_members_as_percent_of_their_mean_size": 4.7}}}, {"quantity": "shift from the substrate's own line, of a surface atom that the species has changed, in eV", "methods_and_checks": ["Plane-wave PAW DFT in VASP 6.6.1, as the difference of total energies with and without a core hole, corrected on a surface for the hole's periodic images. Each functional takes the same structure, which r²SCAN+rVV10 in our DFT code relaxed, mostly from a learned potential's proposal. Each element's binding energies are tied to one measured line, so the functionals' agreement on their size shows little, and it's their changes between members that test them. The runs have a frozen core, and on our test molecules r²SCAN's 2p shifts of Al, Si, P and S were on average 6 to 7% larger than all-electron PySCF's, by up to 0.6 eV, and some metals' were off by as large a share or more. A small shift whose initial- and final-state parts nearly cancel can be off by a larger one. A member with unlike atoms of an element gives the sort that its note names. Unless the quantity names an element, that atom can be of another element from one member to the next, as the one that binds comes first. Outside metals each face has its own zero, its vacuum level, so a change of binding energy between faces includes that of their potentials, and spectra wouldn't show it as it stands. Members can differ in their site and coverage, and their own records have the known errors."], "members": [{"member": "hydroxylated anatase TiO₂(001), with 4.7 terminal OH per nm²", "note": "2p3/2 of surface Ti bonded to 5 O, and to N of the species; its sort is unchecked against measurements", "r²SCAN": -0.1, "HSE06": -0.17, "PBEsol": -0.08}, {"member": "hydroxylated wurtzite ZnO(0001), with 5.6 bridging OH per nm²", "note": "2p3/2 of surface Zn bonded to 3 O, and to N of the species; its own record has a doubt; its sort is unchecked against measurements. Its polar slab has a field that, by a PBEsol test of one ending, lowers the top's lines against the substrate's own by roughly 0.2 eV, which can be most of a shift.", "r²SCAN": 0.45, "HSE06": 0.46, "PBEsol": 0.39}, {"member": "hydroxylated monoclinic ZrO₂(-111), with 4.5 bridging OH per nm²", "note": "3d5/2 of surface Zr bonded to 6 O, and to N of the species; its sort is unchecked against measurements", "r²SCAN": -0.01, "HSE06": -0.01, "PBEsol": -0.01}, {"member": "hydroxylated monoclinic HfO₂(-111), with 2.3 terminal OH and 2.3 bridging OH per nm²", "note": "4f7/2 of surface Hf bonded to 6 O, and to N of the species; its sort is unchecked against measurements", "r²SCAN": 0.02, "HSE06": 0.02, "PBEsol": 0.01}], "agreement": {"margin": 0.1, "all methods": {"on_each_member's_sign": {"agree": 1, "disagree": 0, "too_close_to_tell": 3}, "on_each_pair's_order": {"agree": 3, "disagree": 0, "too_close_to_tell": 3}}, "HSE06 against r²SCAN": {"on_each_member's_sign": {"agree": 1, "disagree": 0, "too_close_to_tell": 3}, "on_each_pair's_order": {"agree": 4, "disagree": 0, "too_close_to_tell": 2}, "mean_difference": -0.015, "mean_absolute_difference_as_percent_of_the_mean_size": 13.8, "mean_absolute_difference_in_changes_between_members_as_percent_of_their_mean_size": 14.3}, "PBEsol against r²SCAN": {"on_each_member's_sign": {"agree": 1, "disagree": 0, "too_close_to_tell": 3}, "on_each_pair's_order": {"agree": 3, "disagree": 0, "too_close_to_tell": 3}, "mean_difference": -0.0125, "mean_absolute_difference_as_percent_of_the_mean_size": 15.5, "mean_absolute_difference_in_changes_between_members_as_percent_of_their_mean_size": 14.9}}}]}